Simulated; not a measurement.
{"formula": "Mg2HgS3", "space_group": "Fdd2", "property": "point defect", "of": {"defect": "S vacancy", "site": ["S", "16b", 0.0102, 0.0811, 0.875]}, "method": {"name": "DD-RSH-CAM supercell at one k-point, with the atoms held where r²SCAN left them after a search in PBEsol, and corrected for its size", "program": "VASP 6.6.1, with our DFT code for the band gap and the permittivities, and pydefect 0.10.1 for the correction", "known_error": "Seven anion vacancies' levels were 0.2 eV from measured ones on average."}, "notes": ["Only the nearest neighbours are listed, so longer bonds may be left out.", "The remaining notes are on the crystal's structure and ground state.", "The gap in r²SCAN is typically 20 to 30% too narrow, by our tests."], "caution": "Some of these results are doubtful; see the notes after them.", "structure": {"cell": {"a": 8.116, "b": 24.353, "c": 11.504}, "sites": [["Mg", "8a", 0, 0, 0], ["Mg", "8a", 0, 0, 0.4986], ["Mg", "16b", 0.0015, 0.1657, 0.4978], ["Hg", "16b", 0.0004, 0.3312, 0.4989], ["S", "16b", 0, 0.2455, 0.3684], ["S", "16b", 0.0102, 0.0811, 0.875], ["S", "16b", 0.0092, 0.4173, 0.8775]], "relaxed_in": "r²SCAN", "starting_structure": "a calculated one from the Alexandria database"}, "values": {"host_band_gap_eV": 3.49, "stable_charges": [2, 0, -2], "transition_levels": [{"charges": "+2/0", "above_valence_band_eV": 2.03, "below_conduction_band_eV": 1.46}, {"charges": "0/-2", "above_valence_band_eV": 3.24, "below_conduction_band_eV": 0.24}]}, "ground_state": {"method": "r²SCAN", "program": "our DFT code", "energy_above_hull_meV_per_atom": 34, "magnetic_order": "none"}, "notes_on_the_results": {"notes": ["Charges from +2 to −2 were calculated, in a supercell of 72 atoms whose images lie 11.5 Å apart. There, at one mean-value k-point, away from Γ, VASP relaxed 16 defect structures with PBEsol, and then, with r²SCAN, the best at each charge that the defect held. A relaxation stops, often at its first step in the second functional, once it is predicted to gain under 4 meV more in the first or 8 meV in the second, and that gain is counted. One that runs out of steps may have up to 50 meV left. The size correction (after Kumagai and Oba) uses a static permittivity of 9.1 to 9.9 by axis. Of three sites it is on the one that is lowest at a charge of +2, by 0.50 and 0.54 eV in PBEsol. Its other charges were started only there, and on another site its levels may differ.", "VASP then ran DD-RSH-CAM on five of the defect's structures and on the perfect cell, with the atoms held. Those are the states that were stable in r²SCAN or might become so, and the hybrid hasn't tested any other charge. The valence-band top is the perfect cell's highest level, moved by r²SCAN's step from its k-point to the true top, and the gap of 3.5 eV is DD-RSH-CAM's by our DFT code. These values leave out spin–orbit coupling, which hardly changes the ground state's gap. DD-RSH-CAM's share of exact exchange falls from 100% at short range to 21% at long range, which is the inverse of the crystal's electronic permittivity, and is half way between at 0.4 Å.", "As the Fermi level rises through the gap, the defect's charge goes from +2 to 0, then −2. (+2/0) lies 2.03 eV above the valence-band top and 1.46 eV below the conduction-band bottom. It takes more than one electron at once (negative U), and there the charge +1 lies 0.51 eV higher. (0/−2) lies 3.24 eV above the valence-band top and 0.24 eV below the conduction-band bottom. It takes more than one electron at once (negative U), and there the charge −1 lies 0.16 eV higher.", "Counting from the valence-band top, the study from r²SCAN's energies, in HSE06's gap of 2.7 eV, has (+2/0) at 1.35 eV; (0/−2) at 2.57 eV. That puts (+2/0) 1.40 eV and (0/−2) 0.17 eV below HSE06's conduction-band bottom.", "At a charge of +2, its 2 nearest Mg (at first 2.44 Å away) move about 0.65 Å outwards, and its 2 nearest Hg (at first 2.57 Å away) move about 0.6 Å outwards. At a charge of 0, its 2 nearest Mg (at first 2.44 Å away) move about 0.15 Å outwards, and its 2 nearest Hg (at first 2.57 Å away) move about 0.75 Å inwards. At a charge of −2, one Hg atom nearby moves 1.3 Å towards the site, and then has 1 Mg at 2.71 Å, 2 S at 2.91 Å and 1 Hg at 3.16 Å, while one other Hg atom moves 1.2 Å towards the site.", "That near the conduction-band bottom, and at so high a charge, (0/−2) may not lie in the gap at all, given the error of the correction for the cell's size."]}, "run_times": {"this_property": ["Our DFT code, r²SCAN DFPT permittivity and Born charges with their ground state (24 atoms, 32 k-points, further k-points of its own for the field's response): 2.0 min on 16 vCPUs (AMD EPYC).", "Our DFT code, RPA@r²SCAN dielectric matrix at one q-point with its ground state (24 atoms, 2 k-points, 2,371 empty bands, 100 eV screening cutoff): 3.1 min on 16 vCPUs (AMD EPYC).", "Our DFT code, DD-RSH-CAM single point (24 atoms, 25 k-points): 3.0 min on 32 vCPUs (AMD EPYC).", "Our DFT code, r²SCAN single point (24 atoms, 25 k-points): 18 s on 4 vCPUs (AMD EPYC).", "Our DFT code, HSE06 single point (24 atoms, 25 k-points): 1.7 min on 32 vCPUs (AMD EPYC).", "Our DFT code, r²SCAN single point with band energies (24 atoms, 32 k-points, bands at 4 k-points): 32 s on 4 vCPUs (AMD EPYC).", "Our DFT code, r²SCAN DFPT Γ-point phonons, permittivity and Born charges with their ground state (24 atoms, 32 k-points, further k-points of its own for the field's response): 3.4 min on 16 vCPUs (AMD EPYC).", "pydefect, finite-size charge corrections, 20 runs: 2 to 3 s each on 4 vCPUs, summing to 47 s.", "Its runs, timed or not, include those on the perfect crystal, and the semilocal search for the defect's structures."]}}